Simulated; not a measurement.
{"formula": "Sr2CoSi2O7", "space_group": "P-42_1m", "property": "surface energy and band edges", "of": {"face": "(1 1 0)", "terminations": ["SiO, with 2 O at 0.62 Å beneath it as cut", "Sr, with 2 O at 0.58 Å beneath it as cut"]}, "method": {"name": "r²SCAN+U (U = 2.3 eV on Co) on a slab, with HSE06 for the band edges that are marked so", "program": "dft", "known_error": "Magnets with a gap are untested, and on ten faces of other crystals ionisation energies were on average 0.8 eV too low in r²SCAN and 0.4 eV off in HSE06, and up to 1.7 and 1.1 too low. No slab in those tests had a U."}, "notes": ["The slab was started in the crystal's magnetic order, and no other was tried at the face.", "The band edges are the crystal's own, and leave out the face's states in the gap, which either side may hold.", "The moments are sizes, for each element's outermost atoms, however deep those lie. Each is within a sphere whose radius is about 0.4 of its atom's shortest bond, so a change in that bond at the face changes the value by that alone.", "The cut isn't flat, but goes round some atoms.", "The cut breaks 11.9 Sr–O (2.55 to 2.77 Å), 3.4 Co–O (1.96 Å) and 1.7 Si–O (1.67 Å) bonds per nm², for the two new faces together.", "The slab's two sides differ, so its energy and stress are their means, and any pair of numbers is in the order of the terminations.", "The slab is bare and stoichiometric. A learned potential (PET-OMat) chose its cut and starting positions, from which r²SCAN+U relaxed it, with its middle held. A reconstruction may have been missed.", "The remaining notes are on the crystal's structure and ground state.", "In our tests on oxides, the gap in r²SCAN with a U missed measured ones by 0.5 eV on average, and was about as often too wide as too narrow.", "r²SCAN+U can choose the wrong magnetic order, or give one to a crystal that really has none."], "caution": "Some of these results are doubtful; see the notes after them.", "values": {"mean_surface_energy_J_per_m2": 1.23, "ionisation_energy_eV": [5.56, 4.23], "electron_affinity_eV": [1.88, 0.55], "ionisation_energy_hse06_eV": [6.01, 4.75], "electron_affinity_hse06_eV": [1.5, 0.23], "empty_surface_states_below_conduction_bottom_eV": 0.96, "mean_tensile_surface_stress_averaged_over_directions_N_per_m": -0.3, "outer_atoms_move_out_from_slab_middle_A": [{"Si": -0.24, "O": -0.08}, {"Sr": -0.36}], "moment_within_spheres_of_topmost_atoms_μB": [{"Co": 2.39}, {"Co": 2.5}], "their_moment_within_spheres_in_the_crystal_μB": [{"Co": 2.51}, {"Co": 2.51}]}, "structure": {"cell": {"a": 8.036, "c": 5.165}, "sites": [["Sr", "4e", 0.1658, 0.6658, 0.4934], ["Co", "2a", 0, 0, 0], ["Si", "4e", 0.3618, 0.8618, 0.0548], ["O", "2c", 0, 0.5, 0.8381], ["O", "4e", 0.3602, 0.8602, 0.7449], ["O", "8f", 0.0795, 0.1917, 0.7991]], "relaxed_in": "r²SCAN+U (U = 2.3 eV on Co)", "starting_structure": "a calculated one from the Materials Project", "slab": {"atoms": 72, "thickness_A": 17.0, "surface_cell": {"a": 5.17, "b": 11.36, "gamma": 90.0}}}, "ground_state": {"method": "r²SCAN+U", "program": "dft", "energy_above_hull_meV_per_atom": 0, "magnetic_order": "antiferromagnetic"}, "notes_on_the_results": {"notes": ["In HSE06 the crystal and the slab may have their open shells in different states, so its band edges are less sure.", "In the slab's middle, the orbitals that have a U started from the crystal's own filling. Near its faces they went on from a thinner slab's, which had started from that too. The free atoms were slightly shaken. Some or all of the outer Co ions ended in another filling than the crystal's. The outer ions' other fillings weren't searched, and one may lie lower.", "Another cut of this face gives 1.24 J/m²."]}, "run_times": {"this_property": ["The learned potential PET-OMat, first guess at the structure, which DFT may not use (24 atoms): 12 s on 4 vCPUs (AMD EPYC).", "The learned potential PET-OMat, screening and relaxations of candidate slabs, 4 runs: from 4.5 min (at most 96 atoms, 1 face) to 12 min (at most 96 atoms, 8 faces) on 16 vCPUs (AMD EPYC), summing to 34 min.", "r²SCAN+U relaxation in a fixed cell, 12 runs (spin-polarised): from 30 s (24 atoms, 54 k-points, 5 steps) to 6.9 min (120 atoms, 4 k-points, cell with vacuum, 7 steps) on 16 vCPUs (AMD EPYC), summing to 38 min.", "r²SCAN+U single point, 15 runs (spin-polarised): from 16 s (24 atoms, 54 k-points) to 3.5 min (120 atoms, 9 k-points, cell with vacuum) on 16 vCPUs (AMD EPYC), summing to 21 min.", "r²SCAN+U single point, 2 runs (24 atoms, spin-polarised): 38 s (36 k-points) and 55 s (40 k-points) on 4 vCPUs (AMD EPYC).", "r²SCAN+U single point with band energies, 4 runs (spin-polarised, cell with vacuum): from 2.8 min (72 atoms, 8 k-points, bands at 22 k-points) to 9.8 min (144 atoms, 4 k-points, bands at 14 k-points) on 16 vCPUs (AMD EPYC), summing to 23 min.", "r²SCAN+U single point with band energies, 2 runs (24 atoms, bands at 1 k-point, spin-polarised): 19 s (16 k-points) and 30 s (36 k-points) on 4 vCPUs (AMD EPYC).", "HSE06 single point (24 atoms, 16 k-points, spin-polarised): 33 s on 16 vCPUs (AMD EPYC).", "HSE06 single point, unfinished (72 atoms, 4 k-points, spin-polarised, cell with vacuum): 5.0 h on 32 vCPUs (AMD EPYC).", "HSE06 single point, 2 runs (48 atoms, 6 k-points, spin-polarised, cell with vacuum): 65 min to 1.7 h each on 16 vCPUs (AMD EPYC).", "HSE06 single point, out of memory (96 atoms, 4 k-points, spin-polarised, cell with vacuum): 16 s on 32 vCPUs (AMD EPYC).", "Together these used 236 vCPU-hours.", "These runs were for 4 cuts of its faces together."]}}